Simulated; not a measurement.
{"formula": "Ta2Nb4C3S3", "space_group": "C2/c", "property": "Bader charges", "method": {"name": "r²SCAN, with Bader's analysis of the density", "program": "our DFT code", "known_error": "In our tests on over 100 crystals, our DFT code's and VASP's mean charges of an element differed by 0.01 e in the median, and by about 0.3 e at most, in perchlorates, where our DFT code's match a calculation with all the electrons."}, "notes": ["A Bader charge is not an oxidation state: in a salt it's usually smaller, and in an alloy it also counts how the atoms share the space.", "Our own script averages the atoms' charges, and gives any maximum of the density on a bond between two like atoms of a non-metal or metalloid to those atoms.", "Electrons between the atoms, as in an electride, count as an atom's unless the density has a maximum there.", "The values leave out spin–orbit coupling."], "structure": {"cell": {"a": 9.971, "b": 5.762, "c": 11.976, "beta": 106.03}, "sites": [["Ta", "8f", 0.0572, 0.0876, 0.9075], ["Nb", "8f", 0.1147, 0.426, 0.0946], ["Nb", "8f", 0.2138, 0.4121, 0.4054], ["C", "4c", 0.25, 0.25, 0], ["C", "8f", 0.0798, 0.239, 0.5001], ["S", "4e", 0, 0.5858, 0.25], ["S", "8f", 0.1655, 0.0825, 0.2495]], "relaxed_in": "r²SCAN", "starting_structure": "a calculated one from the Open Quantum Materials Database"}, "values": {"mean_charges_e": {"Ta": 1.77, "Nb": 1.51, "C": -1.93, "S": -1.27}, "mean_basin_volumes_Å3": {"Ta": 12.0, "Nb": 12.3, "C": 11.6, "S": 19.1}}, "ground_state": {"method": "r²SCAN", "program": "our DFT code", "energy_above_hull_meV_per_atom": 62, "magnetic_order": "none"}, "run_times": {"this_property": ["Our DFT code, r²SCAN single point with Bader charges (24 atoms, 288 k-points): 57 s on 16 vCPUs (Intel Xeon)."]}}